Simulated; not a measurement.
{"formula": "Ta5S8", "space_group": "P6_3/mmc", "property": "relaxed structure and formation energy", "method": {"name": "r²SCAN", "program": "dft", "known_error": "On compounds other than oxides and halides in our tests, it missed measured formation enthalpies by 0.06 eV per atom and volumes by 1.6% on average. Its competing phases and elements may have used one too. Put on one zero, their energies agreed within 0.13 meV per atom in nine of ten, but about one magnetic run in fifty ended in another state."}, "notes": ["A learned potential took the relaxation's first steps, and DFT finished it. No distortion of lower symmetry was looked for, except any that an order of spins or orbitals brings, so the crystal may be unstable against one.", "The values with spin–orbit coupling rest on a further run, with no atom moved and the spins started along c. All the others leave it out.", "The hull is built from a list of measured and predicted phases of these elements, in the same method. Most of those were relaxed by a learned potential and then loosely by DFT, which in a few left the potential's cell as it was.", "In our tests the cohesive energies of 22 transition metals missed by 0.4 eV per atom on average, and a compound carries its elements' errors in proportion.", "The states at the Fermi level are averaged over about 0.1 eV.", "A label such as Ta1 counts that element's sites, in the structure's order.", "The formation energy is relative to bcc Ta and orthorhombic S₈.", "The magnetic orders were compared without spin–orbit coupling, which is strong on Ta, and can change which is lowest.", "r²SCAN can give a metal moments that are too large, or that the real one lacks, and can choose the wrong order."], "structure": {"cell": {"a": 6.633, "c": 12.581}, "sites": [["Ta", "2a", 0, 0, 0], ["Ta", "2b", 0, 0, 0.25], ["Ta", "6h", 0.4948, 0.9896, 0.25], ["S", "4f", "1/3", "2/3", 0.1233], ["S", "12k", 0.1671, 0.3342, 0.6247]], "relaxed_in": "r²SCAN", "before_relaxation": {"source": "a guess, made by putting other elements into another crystal's structure, and relaxing or resizing it with learned potentials", "space_group": "P6_3/mmc", "cell": {"a": 6.662, "c": 12.407}, "sites": [["Ta", "2a", 0, 0, 0], ["Ta", "2b", 0, 0, 0.25], ["Ta", "6h", 0.4934, 0.9868, 0.25], ["S", "4f", "1/3", "2/3", 0.1222], ["S", "12k", 0.1675, 0.335, 0.6227]]}}, "values": {"formation_energy_eV_per_atom": -1.24, "energy_above_hull_meV_per_atom": 0, "cohesive_energy_eV_per_atom": 6.12, "band_gap_eV": 0.0, "states_at_fermi_level_per_eV_per_atom": 0.35, "unenhanced_sommerfeld_coefficient_mJ_per_K2_per_mol_of_atoms": 0.83, "density_g_per_cm3": 8.05, "volume_Å3_per_atom": 18.44, "magnetic_order": "ferromagnetic", "kind_of_order_is_decided_in_this_method": true, "net_moment_μB_per_formula_unit": 1.21, "formation_energy_with_spin_orbit_eV_per_atom": -1.234, "band_gap_with_spin_orbit_eV": 0.0, "dimensions_of_bonding": 3, "is_polar": false, "nearest_neighbours_Å": {"Ta–S": 2.45}, "neighbours": {"Ta1": "6 S at 2.48 Å and 2 Ta at 3.15 Å [TaS₆ octahedron, angles 84 to 96°]", "Ta2": "6 S at 2.48 Å and 8 Ta (2 at 3.15 and 6 at 3.32 Å) [TaS₆ trigonal prism]", "Ta3": "6 S (2 at 2.45 and 4 at 2.50 Å) and 6 Ta (2 at 3.21, 2 at 3.32 and 2 at 3.42 Å) [TaS₆ trigonal prism]", "S1": "3 Ta at 2.45 Å", "S2": "4 Ta (2 at 2.48 and 2 at 2.50 Å)"}, "lowest_mixture_of_other_formulas": [{"formula": "Ta3S5", "space_group": "P1", "share_of_atoms": 0.615, "formation_energy_eV_per_atom": -1.242, "structure_is_by_analogy": true}, {"formula": "Ta2S3", "space_group": "P6_322", "share_of_atoms": 0.385, "formation_energy_eV_per_atom": -1.215, "structure_is_by_analogy": true}], "energy_above_that_mixture_meV_per_atom": -8}, "notes_on_the_results": {"notes": ["Through its 6 S, Ta1 shares faces with 2 Ta, and corners with 12 Ta (Ta–S–Ta 133°). Through its 6 S, Ta2 shares faces with 2 Ta, and edges with 6 Ta. Through its 6 S, Ta3 shares edges with 6 Ta, and corners with 4 Ta (Ta–S–Ta 133°).", "Only estimates put some other structures of this formula higher, so one may still be lower. They rest partly on a stored DFT result in the DFT code's r²SCAN+rVV10, shifted by a fit to the scale of the DFT code's r²SCAN, and partly on a structure that a learned potential relaxed, and DFT didn't. The nearest are in space groups P312 and C2/m, and are estimated to lie about 25 and 35 meV per atom higher.", "The relaxed crystal is itself among the listed phases, one built by analogy with a form of Nb₄VS₈."]}, "run_times": {"relaxation_and_ground_state": ["The learned potential PET-MAD, first guess at the structure, which DFT may not use (26 atoms): 22 s on 4 vCPUs (AMD EPYC).", "r²SCAN single point, 5 runs (26 atoms): from 18 s to 93 s (both of those: 32 k-points, spin-polarised, light settings) on 4 vCPUs (AMD EPYC), summing to 4.1 min.", "r²SCAN single point, 17 runs (spin-polarised): from 7 s (26 atoms, 81 k-points, light settings) to 3.8 min (104 atoms, 64 k-points) on 16 vCPUs (AMD EPYC), summing to 21 min.", "r²SCAN relaxation, 5 runs (spin-polarised): from 25 s (26 atoms, 108 k-points, 6 steps) to 2.4 min (52 atoms, 54 k-points, 6 steps) on 16 vCPUs (AMD EPYC), summing to 5.8 min.", "r²SCAN single point with band energies (26 atoms, 256 k-points, bands at 64 k-points, spin-polarised): 46 s on 16 vCPUs (AMD EPYC).", "r²SCAN single point with density of states (26 atoms, 75 k-points, 600-point k-mesh for the density of states, spin-polarised): 25 s on 16 vCPUs (AMD EPYC).", "r²SCAN+SOC single point with density of states (26 atoms, 75 k-points, 600-point k-mesh for the density of states): 5.6 min on 16 vCPUs (AMD EPYC).", "Together these used 9.2 vCPU-hours."]}}